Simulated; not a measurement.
{"material": "amorphous HfSiO₄", "defect": "O vacancy", "method": "These results are calculated by density functional theory, in the hybrid HSE06 unless a key names another functional. The film is modelled by 6 periodic cells, with no surface, which were chosen from 8 for a low energy, a wide gap and few dangling bonds. First the learned potential PET-MAD-S 1.6 quenched them from the melt at about 70 K/ps, with springs to keep hot anions from pairing. r²SCAN then aged each by keeping whichever of over 100 local disturbances lowered it, and r²SCAN+rVV10 relaxed it to zero stress. Plain r²SCAN then relaxed its atoms once more. Each site is a random O atom of a cell. The film only relaxes about the defect, and isn't melted or annealed with it. The search can move the defect by a bond or more, and to another place at each charge. Our plane-wave PAW DFT code relaxed each charge at fixed volume and spin, first in r²SCAN (500 eV) from distorted starts and from the neighbouring charges' structures, and then in HSE06 (450 eV) from the best of those, at Γ. Spin–orbit coupling and zero-point motion are left out. Charged cells have Kumagai and Oba's correction, and vertical levels that of Gake et al., both in our own code, with the film's dielectric constants from perturbation theory in r²SCAN, at Γ in one to three of its cells.", "known_error": "In our tests, mostly on vacancies, H and main-group guests in oxides and nitrides, a site's thermodynamic level in HSE06 moved by 0.05 eV in VASP at the same structures (root mean square), by 0.2 in a cell four times as large, and by 0.2 with 60% more starts, which moved a mean of six sites by 0.1. Most hardly moved, and a few by 1 eV or more. Those starts moved HSE06's vertical levels by 0.4 eV, and formation energies in both HSE06 and r²SCAN by 0.2, apart from two sites in Si₃N₄. Where we compared them, HSE06's gaps of such cells lay from about 1.5 eV under measured ones (SiO₂ and AlN) to about 1 over (Nb₂O₅), so whether a level near an edge is in a real film's gap isn't settled.", "check_against_measurements": "In HSE06, eleven vertical levels in amorphous oxides were 0.9 eV from measured absorption, photoemission and detrapping energies (root mean square), which misses our bar of 0.6, though an absorption also has the attraction that these leave out. The error in a change was 1.2 eV, against 2.1 for predicting none. HSE06's thermodynamic levels in two silicate glasses failed against redox potentials in melts: under 80% of pairs were in order, and changes were worse than predicting none. A melt compensates each charge and these cells don't, and the errors follow the defect's charge, by about 1 eV for each unit.", "definitions": "A level is the Fermi level at which two relaxed charges are equal in energy, whatever barrier lies between them. A vertical level keeps the atoms of its first charge, and has no attraction between electron and hole. Each method's edges are its own highest filled and lowest empty levels of the same cell with nothing added. They can be tail states, and they and the film's own traps can lie on the miscoordinated atoms that a fast quench leaves. U is the level at which a charge gains an electron less that at which it loses one. It is given only at sites where every carrier is on or beside the defect, so its mean needn't be the difference of the mean levels. A carrier counts as spread if under about half of it lies in a sphere of 15 atoms' volume. So small a cell can't hold a shallow, hydrogen-like state. A state with no unpaired electron is spin-restricted. Each method has its own state of each charge, which is the lowest that it found, except that one with a spread carrier has to be 0.7 eV lower to count, and one with a carrier trapped elsewhere 0.5 eV. Charges that weren't tried can be lower, as the film itself can trap further carriers. A bond is any contact within 0.45 Å of the covalent radii's sum that no third atom bridges at over 80°. Formation energies have the Fermi level at the method's own valence edge, and exchange atoms with O₂ molecules. They leave out what the glass itself gained, where undoing the defect shows a gain. That as first relaxed is of the vacancy where it was made, with no search. An atom's spin or share is that in its Voronoi cell.", "charges_tried": ["+2", "+1", "0", "−1", "−2"], "site": "3 of 12", "place_angstrom": [1.78, 7.71, 6.72], "bonds_of_the_O_that_was_there_in_r2scan": "Si at 1.62, Hf at 2.02, Hf at 2.30 Å", "the_host_cells_atoms_by_number_of_bonds_in_r2scan": {"Hf": {"5": 3, "6": 9, "7": 6}, "O": {"2": 35, "3": 35, "4": 2}, "Si": {"4": 18}}, "structure_before_relaxing_made_from_the_r2scan_host": {"lattice_angstrom": [[11.518, -0.113, 0.34], [-0.113, 11.461, 0.199], [0.34, 0.199, 11.289]], "positions_angstrom": {"Hf1": [7.66, 9.2, 2.18], "Hf2": [6.88, 6.23, 3.73], "Hf3": [9.66, 10.24, 7.6], "Hf4": [7.88, 3.55, 4.8], "Hf5": [10.28, 5.76, 9.98], "Hf6": [1.87, 8.16, 2.47], "Hf7": [10.61, 1.58, 5.61], "Hf8": [9.3, 8.92, 10.45], "Hf9": [7.27, 6.75, 11.38], "Hf10": [7.3, 0.22, 5.04], "Hf11": [2.53, 3.62, 5.85], "Hf12": [1.2, 1.51, 1.29], "Hf13": [2.42, 6.29, 8.42], "Hf14": [11.29, 7.45, 7.28], "Hf15": [5.84, 5.38, 6.86], "Hf16": [1.48, 0.86, 7.5], "Hf17": [9.59, 0.59, 2.69], "Hf18": [4.98, 1.98, 6.75], "O19": [6.54, 9.59, 6.0], "O20": [5.34, 0.03, 6.17], "O21": [5.98, 5.49, 8.83], "O22": [7.21, 1.67, 10.68], "O23": [5.86, 9.75, 2.57], "O24": [10.62, 7.07, 11.47], "O25": [10.53, 7.1, 2.91], "O26": [0.44, 6.56, 8.76], "O27": [6.72, 6.99, 5.91], "O28": [11.37, 9.42, 6.47], "O29": [9.76, 3.47, 5.84], "O30": [6.53, 2.09, 5.36], "O31": [7.47, 4.14, 2.76], "O32": [2.27, 10.68, 8.38], "O33": [4.5, 3.94, 6.6], "O34": [4.78, 9.69, 8.24], "O35": [9.92, 5.5, 7.9], "O36": [4.1, 11.14, 3.84], "O37": [10.92, 6.75, 5.5], "O38": [9.6, 9.0, 1.24], "O39": [0.94, 3.48, 1.36], "O40": [8.79, 10.44, 9.35], "O41": [4.07, 6.64, 6.83], "O42": [8.59, 7.06, 9.86], "O43": [3.47, 5.2, 9.66], "O44": [3.64, 10.18, 10.57], "O45": [4.86, 0.98, 9.79], "O46": [3.94, 9.11, 5.83], "O47": [4.98, 6.28, 3.23], "O48": [0.95, 9.36, 3.75], "O49": [2.9, 8.11, 9.14], "O50": [2.88, 7.24, 4.4], "O51": [5.47, 6.03, 11.29], "O52": [6.28, 4.71, 4.91], "O53": [9.72, 2.86, 8.24], "O54": [4.51, 0.02, 1.01], "O55": [0.67, 8.42, 0.95], "O56": [7.76, 8.18, 4.07], "O57": [0.88, 2.35, 5.79], "O58": [3.36, 9.27, 2.07], "O59": [7.47, 6.99, 1.95], "O60": [11.11, 0.34, 1.5], "O61": [3.01, 4.6, 4.2], "O62": [3.63, 1.87, 4.95], "O63": [3.06, 2.02, 7.4], "O64": [8.87, 5.54, 4.36], "O65": [5.37, 3.51, 10.48], "O66": [1.83, 4.95, 7.04], "O67": [8.08, 4.77, 0.2], "O68": [8.18, 10.69, 3.71], "O69": [2.5, 6.3, 2.16], "O70": [0.56, 1.94, 8.87], "O71": [9.82, 1.42, 10.4], "O72": [8.67, 0.18, 6.36], "O73": [10.49, 8.63, 8.75], "O74": [10.81, 3.91, 10.33], "O75": [2.63, 1.03, 11.13], "O76": [8.84, 8.62, 6.59], "O77": [10.95, 2.26, 3.45], "O78": [10.83, 11.32, 4.65], "O79": [7.52, 8.84, 11.43], "O80": [8.19, 11.25, 1.25], "O81": [11.07, 0.33, 7.19], "O82": [8.67, 1.66, 4.22], "O83": [1.79, 11.28, 5.4], "O84": [9.98, 4.26, 1.9], "O85": [8.54, 2.22, 1.32], "O86": [6.26, 2.34, 8.23], "O87": [11.47, 4.84, 3.86], "O88": [7.74, 4.32, 6.9], "O89": [2.12, 1.01, 2.9], "Si90": [3.19, 7.68, 5.93], "Si91": [7.57, 8.34, 5.68], "Si92": [10.4, 6.05, 4.17], "Si93": [11.27, 3.71, 2.73], "Si94": [9.3, 4.13, 7.3], "Si95": [10.69, 7.78, 1.45], "Si96": [8.47, 3.89, 1.51], "Si97": [5.95, 2.17, 9.79], "Si98": [3.33, 9.64, 9.08], "Si99": [4.42, 10.41, 2.42], "Si100": [5.05, 9.92, 6.68], "Si101": [5.02, 5.05, 10.07], "Si102": [3.41, 5.94, 3.43], "Si103": [0.46, 10.37, 4.87], "Si104": [4.0, 0.22, 10.91], "Si105": [8.57, 1.3, 11.39], "Si106": [2.99, 0.63, 4.18], "Si107": [10.66, 2.5, 9.55]}}, "gap_in_hse06_ev": 6.04, "gap_in_r2scan_ev": 4.88, "levels": [{"charges": "+2/+1", "above_valence_edge_in_hse06_ev": 4.21, "below_conduction_edge_in_hse06_ev": 1.83, "above_valence_edge_in_r2scan_ev": 3.25}, {"charges": "+1/0", "above_valence_edge_in_hse06_ev": 2.51, "below_conduction_edge_in_hse06_ev": 3.53, "above_valence_edge_in_r2scan_ev": 1.82}, {"charges": "0/−1", "above_valence_edge_in_hse06_ev": 5.32, "below_conduction_edge_in_hse06_ev": 0.72, "above_valence_edge_in_r2scan_ev": 4.48}, {"charges": "−1/−2", "above_valence_edge_in_hse06_ev": 6.13, "below_conduction_edge_in_hse06_ev": -0.09, "above_valence_edge_in_r2scan_ev": 5.29, "notes_on_hse06": ["Here it lies above the conduction edge, so charge −2 is at best metastable."]}, {"charges": "+2/0", "above_valence_edge_in_hse06_ev": 3.36, "below_conduction_edge_in_hse06_ev": 2.68, "above_valence_edge_in_r2scan_ev": 2.53}], "vertical_levels": [{"from_charge": "+2", "to_charge": "+1", "above_valence_edge_in_hse06_ev": 5.47, "below_conduction_edge_in_hse06_ev": 0.56}, {"from_charge": "+1", "to_charge": "+2", "above_valence_edge_in_hse06_ev": 0.58, "below_conduction_edge_in_hse06_ev": 5.46}, {"from_charge": "+1", "to_charge": "0", "above_valence_edge_in_hse06_ev": 4.53, "below_conduction_edge_in_hse06_ev": 1.51}, {"from_charge": "0", "to_charge": "+1", "above_valence_edge_in_hse06_ev": 0.74, "below_conduction_edge_in_hse06_ev": 5.3}, {"from_charge": "−1", "to_charge": "0", "above_valence_edge_in_hse06_ev": 4.06, "below_conduction_edge_in_hse06_ev": 1.98}, {"from_charge": "−2", "to_charge": "−1", "above_valence_edge_in_hse06_ev": 5.09, "below_conduction_edge_in_hse06_ev": 0.95}], "u_by_charge_in_hse06_ev": {"+1": -1.7, "0": 2.81, "−1": 0.81}, "neutral_formation_energy_as_first_relaxed_in_hse06_ev": 5.76, "neutral_formation_energy_as_first_relaxed_in_r2scan_ev": 5.99, "states_in_hse06": [{"charge": "+2", "unpaired_electrons": 0, "lowest_of_the_charges_tried_at_fermi_levels": "below 3.36 eV", "formation_energy_in_hse06_ev": -0.95, "formation_energy_in_r2scan_ev": 0.93, "correction_included_in_hse06_ev": 0.5, "unpaired_electrons_tried_in_either_method": [0], "starts": {"HSE06": 1, "r²SCAN": 9}, "largest_force_ev_per_angstrom": 0.038, "relaxed_positions_of_atoms_that_moved_over_0.15_angstrom": {"Hf2": [7.03, 6.23, 3.84], "Hf5": [10.33, 5.94, 9.84], "Hf13": [2.48, 6.31, 8.24], "Hf14": [10.95, 7.47, 7.16], "Hf16": [1.45, 1.08, 7.66], "O19": [6.81, 9.6, 6.18], "O24": [10.7, 7.17, 11.35], "O25": [10.64, 7.03, 2.79], "O26": [0.45, 6.64, 8.42], "O27": [6.86, 6.97, 6.01], "O28": [11.52, 9.38, 6.54], "O32": [2.31, 10.88, 8.29], "O34": [4.74, 9.65, 8.09], "O35": [9.82, 5.6, 7.77], "O36": [4.18, 11.29, 3.74], "O37": [11.06, 6.72, 5.37], "O39": [0.85, 3.38, 1.24], "O44": [3.6, 10.02, 10.4], "O46": [4.37, 9.0, 5.53], "O47": [4.77, 6.67, 4.08], "O48": [0.76, 9.32, 3.7], "O49": [2.63, 8.26, 8.56], "O50": [2.56, 7.19, 4.65], "O54": [4.52, -0.14, 0.86], "O58": [3.28, 9.32, 2.22], "O59": [7.13, 7.0, 2.02], "O63": [3.06, 2.18, 7.45], "O65": [5.14, 3.44, 10.45], "O66": [1.9, 5.11, 6.81], "O67": [7.91, 4.77, 0.32], "O69": [2.66, 6.4, 2.21], "O70": [0.52, 2.09, 9.06], "O71": [9.7, 1.6, 10.43], "O74": [10.71, 4.1, 10.31], "O75": [2.59, 0.84, 11.05], "O76": [9.07, 8.49, 6.59], "O83": [1.87, 11.19, 5.25], "Si90": [4.01, 7.46, 5.38], "Si91": [7.73, 8.3, 5.75], "Si98": [3.25, 9.69, 8.85], "Si100": [5.22, 9.88, 6.6], "Si102": [3.23, 5.97, 3.61], "Si104": [3.96, 0.05, 10.79], "Si107": [10.6, 2.65, 9.62]}}, {"charge": "+1", "unpaired_electrons": 1, "carriers": "on or beside the defect", "formation_energy_in_hse06_ev": 3.25, "formation_energy_in_r2scan_ev": 4.18, "correction_included_in_hse06_ev": 0.09, "atoms_with_most_spin": [{"atom": "Si90", "spin": 0.56, "from_where_the_vacancy_was_made_angstrom": 1.7, "bonds": "O at 1.62, O at 1.62, O at 1.63 Å"}], "other_minima": [{"uncorrected_energy_over_this_in_hse06_ev": 0.07, "unpaired_electrons": 1}], "unpaired_electrons_tried_in_either_method": [1], "starts": {"HSE06": 2, "r²SCAN": 19}, "largest_force_ev_per_angstrom": 0.042, "relaxed_positions_of_atoms_that_moved_over_0.15_angstrom": {"Hf8": [9.17, 9.07, 10.44], "Hf14": [10.85, 7.44, 7.28], "O19": [6.69, 9.59, 6.12], "O24": [10.82, 6.89, 11.54], "O26": [0.35, 6.65, 8.55], "O35": [9.77, 5.58, 7.87], "O40": [8.66, 10.55, 9.29], "O46": [4.12, 9.07, 5.77], "O49": [2.73, 8.21, 8.82], "O66": [1.85, 5.07, 6.92], "O73": [10.4, 8.76, 8.82], "O76": [8.94, 8.47, 6.66]}}, {"charge": "0", "unpaired_electrons": 0, "carriers": "on or beside the defect", "lowest_of_the_charges_tried_at_fermi_levels": "above 3.36 eV and below 5.32 eV", "formation_energy_in_hse06_ev": 5.76, "formation_energy_in_r2scan_ev": 5.99, "shortest_new_or_shortened_unbridged_contacts_between_the_films_cations": ["Hf14–Si90 at 3.06 Å"], "unpaired_electrons_tried_in_either_method": [0, 2], "starts": {"HSE06": 1, "r²SCAN": 18}, "largest_force_ev_per_angstrom": 0.023, "relaxed_positions_of_atoms_that_moved_over_0.15_angstrom": {"Hf5": [10.42, 5.83, 9.86], "Hf13": [2.58, 6.26, 8.4], "Hf14": [11.55, 7.41, 7.21], "O26": [0.6, 6.58, 8.69], "O28": [11.53, 9.38, 6.48], "O40": [8.99, 10.39, 9.35], "O73": [10.49, 8.44, 8.64], "O76": [8.81, 8.72, 6.47], "Si90": [2.97, 7.7, 6.02]}}, {"charge": "−1", "unpaired_electrons": 1, "carriers": "on or beside the defect", "lowest_of_the_charges_tried_at_fermi_levels": "above 5.32 eV", "formation_energy_in_hse06_ev": 11.07, "formation_energy_in_r2scan_ev": 10.48, "correction_included_in_hse06_ev": 0.21, "shortest_new_or_shortened_unbridged_contacts_between_the_films_cations": ["Hf14–Si90 at 2.80 Å"], "atoms_with_most_spin": [{"atom": "Hf14", "spin": 0.52, "from_where_the_vacancy_was_made_angstrom": 1.6, "bonds": "O at 1.98, O at 2.12, O at 2.15, O at 2.22, Si at 2.80 Å"}, {"atom": "Hf13", "spin": 0.12, "from_where_the_vacancy_was_made_angstrom": 2.4, "bonds": "O at 1.98, O at 1.99, O at 2.02, O at 2.05, O at 2.23 Å"}], "unpaired_electrons_tried_in_either_method": [1], "starts": {"HSE06": 1, "r²SCAN": 19}, "largest_force_ev_per_angstrom": 0.024, "relaxed_positions_of_atoms_that_moved_over_0.15_angstrom": {"Hf14": [11.75, 7.59, 7.24], "O35": [9.75, 5.29, 8.04], "O37": [11.02, 6.73, 5.63], "O48": [0.95, 9.45, 3.63], "O49": [2.78, 8.14, 8.99], "O53": [9.63, 2.68, 8.26], "O73": [10.69, 8.7, 8.75], "O88": [7.64, 4.21, 6.9], "Si90": [2.9, 7.72, 6.04], "Si94": [9.17, 3.98, 7.38]}}, {"charge": "−2", "unpaired_electrons": 0, "carriers": "on or beside the defect", "formation_energy_in_hse06_ev": 17.21, "formation_energy_in_r2scan_ev": 15.77, "correction_included_in_hse06_ev": 0.78, "shortest_new_or_shortened_unbridged_contacts_between_the_films_cations": ["Hf14–Si90 at 2.61 Å"], "other_minima": [{"uncorrected_energy_over_this_in_hse06_ev": -0.28, "unpaired_electrons": 0, "carriers": "some trapped elsewhere in the film"}], "unpaired_electrons_tried_in_either_method": [0], "starts": {"HSE06": 2, "r²SCAN": 17}, "largest_force_ev_per_angstrom": 0.036, "relaxed_positions_of_atoms_that_moved_over_0.15_angstrom": {"Hf8": [9.47, 8.94, 10.44], "Hf13": [2.42, 6.16, 8.34], "Hf14": [11.83, 7.67, 7.22], "Hf15": [5.68, 5.45, 6.8], "O28": [11.3, 9.53, 6.3], "O35": [9.68, 5.26, 8.06], "O37": [11.04, 6.74, 5.64], "O47": [4.97, 6.36, 3.38], "O48": [0.93, 9.51, 3.54], "O49": [2.76, 8.13, 8.96], "O50": [2.73, 7.25, 4.43], "O51": [5.61, 6.07, 11.21], "O53": [9.65, 2.65, 8.24], "O55": [0.7, 8.24, 0.98], "O65": [5.53, 3.53, 10.43], "O66": [1.82, 4.64, 7.22], "O73": [10.75, 8.81, 8.79], "O79": [7.67, 8.87, 11.46], "O86": [6.28, 2.18, 8.23], "O88": [7.62, 4.14, 6.88], "Si90": [2.79, 7.77, 6.06], "Si92": [10.43, 6.08, 4.32], "Si94": [9.15, 3.95, 7.38]}}]}